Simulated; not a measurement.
{"formula": "CaRh2Ge2", "space_group": "P4/nmm", "property": "plasma frequency and Fermi velocity", "method": {"name": "r²SCAN", "program": "The DFT code and BoltzTraP2 26.3.1", "known_error": "In our tests on 28 metals, its plasma frequencies missed the measured ones by 13% in the median and were mostly too high, most of all in the magnets Fe and FeSn, at 1.7 and 2.6 times the measured."}, "notes": ["BoltzTraP2 interpolated the bands from 126 irreducible k-points. The sums over the Fermi surface are at 300 K, without spin–orbit coupling. The plasma frequency is Drude's, unscreened. All electrons are taken to have one mean free path λ, which isn't calculated. Correlations that make electrons heavier are left out."], "caution": "The crystal's structure or ground state is in some doubt; see the notes after the results.", "structure": {"origin_choice": 2, "cell": {"a": 4.206, "c": 10.067}, "sites": [["Ca", "2c", 0.25, 0.25, 0.2504], ["Rh", "2a", 0.75, 0.25, 0], ["Rh", "2c", 0.25, 0.25, 0.6289], ["Ge", "2b", 0.75, 0.25, 0.5], ["Ge", "2c", 0.25, 0.25, 0.8733]], "relaxed_in": "r²SCAN", "starting_structure": "a calculated one from the Alexandria database"}, "values": {"plasma_frequency_eV": 3.93, "rms_fermi_velocity_1e5_m_per_s": 4.94, "resistivity_times_mean_free_path_1e-16_ohm_m2": 17.1, "lowest_plasma_frequency_eV": 2.14, "highest_plasma_frequency_eV": 4.57, "resistivity_times_mean_free_path_along_best_axis_1e-16_ohm_m2": 12.8, "resistivity_times_mean_free_path_along_worst_axis_1e-16_ohm_m2": 51.6}, "ground_state": {"method": "r²SCAN", "program": "dft", "energy_above_hull_meV_per_atom": 75, "magnetic_order": "none"}, "notes_on_the_results": {"notes": ["The plasma frequency is 4.57 eV in the ab plane and 2.14 along c, with a root mean square of 3.93. On their own k-mesh, these sums have 0.43 states per eV and atom at the Fermi level.", "The resistivity times λ is 12.8 × 10⁻¹⁶ Ω m² in the ab plane and 51.6 along c, with a harmonic mean of 17.1.", "The remaining notes are on the crystal's structure and ground state.", "The crystal lies 75 meV per atom above another structure of this formula, one from the Materials Project in space group I4/mmm."]}, "run_times": {"this_property": ["r²SCAN single point with band energies (10 atoms, 256 k-points, bands at 50 k-points): 20 s on 4 vCPUs (Intel Xeon).", "r²SCAN single point with band energies, 2 runs (10 atoms, 256 k-points): 13 s (bands at 126 k-points) and 31 s (bands at 320 k-points) on 16 vCPUs (Intel Xeon).", "BoltzTraP2, band interpolation and Boltzmann transport, 2 runs (10 atoms, 9 bands): 5 s (50 irreducible k-points) and 5 s (126 irreducible k-points) on 4 vCPUs (AMD EPYC).", "Together these used 14 vCPU-minutes."]}}